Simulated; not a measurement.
{"formula": "Cs2TeO2F4", "space_group": "C2/m", "property": "spin–orbit splittings at the band edges", "method": {"name": "r²SCAN with spin–orbit coupling", "program": "dft", "known_error": "In our tests on 11 semiconductors with no atom heavier than tellurium, r²SCAN's split-off energies were typically 5% under the measured ones (in Carrier and Wei, arXiv:cond-mat/0403409), while its gaps are usually too narrow, and its spin splittings have had only one test against measurement (Sakano et al., arXiv:1205.3005)."}, "notes": ["The bands, and so the gap, were made self-consistent with spin–orbit coupling, with no atom moved.", "The crystal has an inversion, which with time reversal keeps every level twofold, so no band's spins are split.", "The remaining notes are on the crystal's structure and ground state.", "The gap in r²SCAN is typically 20 to 30% too narrow, by our tests."], "structure": {"cell": {"a": 10.972, "b": 6.29, "c": 5.059, "beta": 92.74}, "sites": [["Cs", "4i", 0.3234, 0, 0.6924], ["Te", "2a", 0, 0, 0], ["O", "4i", 0.1433, 0, 0.19], ["F", "8j", 0.0637, 0.2249, 0.7773]], "relaxed_in": "r²SCAN", "starting_structure": "a calculated one, made by putting other elements into a structure from the Materials Project or the Crystallography Open Database and relaxing it with the learned potential PET-OMat"}, "values": {"r²SCAN_gap_without_the_coupling_eV": 3.93, "r²SCAN_gap_with_the_coupling_eV": 3.93, "valence_top_at": "Γ", "conduction_bottom_at": "Γ", "valence_spin_splitting_meV": 0, "valence_spin_splitting_coefficient_α_eV_Å": 0, "conduction_spin_splitting_meV": 0, "conduction_spin_splitting_coefficient_α_eV_Å": 0}, "ground_state": {"method": "r²SCAN", "program": "dft", "energy_above_hull_meV_per_atom": 0, "magnetic_order": "none"}, "notes_on_the_results": {"notes": ["Without the coupling, neither edge is a threefold level that lies clear of the other bands, so no split-off energy is given."]}, "run_times": {"this_property": ["r²SCAN+SOC single point with band energies (9 atoms, 50 k-points, with a search for the band edges over many further k-points): 10 s on 16 vCPUs (Intel Xeon)."]}}